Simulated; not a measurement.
{"formula": "MgRh2IrC", "space_group": "P4/mmm", "property": "relaxed structure and formation energy", "method": {"name": "r²SCAN", "program": "our DFT code", "known_error": "On alloys and other crystals with few anions or none in our tests, it missed measured formation enthalpies by 0.05 eV per atom and volumes by 1.5% on average. Its competing phases and elements may have used any of our builds. Put on one zero, their energies agreed within 0.13 meV per atom in nine of ten, but about one magnetic run in fifty ended in another state."}, "notes": ["A learned potential took the relaxation's first steps, and DFT finished it. No distortion of lower symmetry was looked for, except any that an order of spins or orbitals brings, so the crystal may be unstable against one.", "The values with spin–orbit coupling rest on a further run, with no atom moved. All the others leave it out. In our tests on six compounds, our DFT code and VASP differed by 0.01 eV per atom on average in the coupling's effect on the formation energy.", "The hull is built from a list of measured and predicted phases of these elements, in the same method. Most of those were relaxed by a learned potential and then loosely by DFT, which in a few left the potential's cell as it was.", "In our tests the cohesive energies of 22 transition metals missed by 0.4 eV per atom on average, and a compound carries its elements' errors in proportion.", "The states at the Fermi level are averaged over about 0.1 eV.", "Our list of phases has no other structure of this formula, so none was compared."], "structure": {"cell": {"a": 4.064, "c": 4.008}, "sites": [["Mg", "1a", 0, 0, 0], ["Rh", "2e", 0, 0.5, 0.5], ["Ir", "1c", 0.5, 0.5, 0], ["C", "1d", 0.5, 0.5, 0.5]], "relaxed_in": "r²SCAN", "before_relaxation": {"source": "a calculated one from the Alexandria database", "space_group": "P4/mmm", "cell": {"a": 4.105, "c": 4.044}, "sites": [["Mg", "1a", 0, 0, 0], ["Rh", "2e", 0, 0.5, 0.5], ["Ir", "1c", 0.5, 0.5, 0], ["C", "1d", 0.5, 0.5, 0.5]]}}, "values": {"formation_energy_eV_per_atom": -0.198, "energy_above_hull_meV_per_atom": 55, "cohesive_energy_eV_per_atom": 5.66, "band_gap_eV": 0.0, "states_at_fermi_level_per_eV_per_atom": 0.62, "unenhanced_sommerfeld_coefficient_mJ_per_K2_per_mol_of_atoms": 1.46, "density_g_per_cm3": 10.89, "volume_Å3_per_atom": 13.24, "magnetic_order": "none", "formation_energy_with_spin_orbit_eV_per_atom": -0.185, "band_gap_with_spin_orbit_eV": 0.0, "states_at_fermi_level_with_spin_orbit_per_eV_per_atom": 0.63, "dimensions_of_bonding": 3, "is_polar": false, "nearest_neighbours_Å": {"Ir–C": 2.0, "Rh–C": 2.03, "Mg–Rh": 2.85}, "neighbours": {"Mg": "8 Rh at 2.85 Å and 4 Ir at 2.87 Å [cuboctahedron]", "Rh": "2 C at 2.03 Å (180° apart), 4 Mg at 2.85 Å, 4 Ir at 2.85 Å and 4 Rh at 2.87 Å", "Ir": "2 C at 2.00 Å (180° apart), 8 Rh at 2.85 Å and 4 Mg at 2.87 Å", "C": "2 Ir at 2.00 Å and 4 Rh at 2.03 Å [CIr₂Rh₄ octahedron]"}, "lowest_mixture_of_other_formulas": [{"formula": "MgRh3C", "space_group": "Pm-3m", "share_of_atoms": 0.667, "formation_energy_eV_per_atom": -0.267, "structure_is_by_analogy": true}, {"formula": "MgIr3", "space_group": "Imm2", "share_of_atoms": 0.267, "formation_energy_eV_per_atom": -0.28, "structure_is_by_analogy": true}, {"formula": "C", "share_of_atoms": 0.067}], "energy_above_that_mixture_meV_per_atom": 55}, "notes_on_the_results": {"notes": ["The formation energy is relative to hcp Mg, fcc Rh, fcc Ir and graphite.", "No lower state came from starting with parallel or opposed spins."]}, "run_times": {"relaxation_and_ground_state": ["The learned potential PET-MAD, first guess at the structure, which DFT may not use (5 atoms): 13 s on 4 vCPUs (AMD EPYC).", "Our DFT code, r²SCAN single point, 11 runs: from 5 s (5 atoms, 432 k-points, light settings) to 19 s (10 atoms, 216 k-points, spin-polarised, light settings) on 4 vCPUs (Intel Xeon), summing to 2.0 min.", "Our DFT code, r²SCAN relaxation (5 atoms, 588 k-points, 4 steps): 10 s on 4 vCPUs (Intel Xeon).", "Our DFT code, r²SCAN single point with band energies (5 atoms, 640 k-points, bands at 292 k-points): 12 s on 4 vCPUs (Intel Xeon).", "Our DFT code, r²SCAN single point with density of states (5 atoms, 250 k-points, 2,000-point k-mesh for the density of states): 12 s on 4 vCPUs (Intel Xeon).", "Our DFT code, r²SCAN+SOC single point with density of states (5 atoms, 250 k-points, 2,000-point k-mesh for the density of states): 10 s on 16 vCPUs (AMD EPYC).", "Together these used 14 vCPU-minutes."]}}